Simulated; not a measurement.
{"material": "amorphous SiO₂/largely crystalline HfO₂ with an oxide layer of 75% Ta and 25% Al", "family": "dipole layers between amorphous silica and largely crystalline hafnia", "design": {"dopant": "Al", "codopant": "Ta", "share": 75}, "added_cations_1e14_per_cm2": {"Al": 1.81, "Ta": 5.44}, "method": "Learned potentials made this structure. NEP89 quenched the two films, and PET-MAD relaxed them, and then, with every mass set to 25 u, melted the middle of the stack at 5000 K, held it at 3200 K for 4.5 ps, cooled it to 1400 K in 9 ps and then to 100 K, and relaxed it. r²SCAN at 500 eV (PAW, Γ point, dipole correction) then relaxed it for up to 12 steps, towards 0.12 eV/Å. Atoms tagged 0 stayed where the potentials put them, and those tagged 2 moved as one body. The undoped stacks' and crystalline oxides' values were calculated beforehand in the DFT code, with the same PAW files. A threshold shift is the vacuum step of a blank, which is the same stack with a layer of HfO₂, less this stack's.", "check_against_measurements": "This method missed its check: for six elements, differences between mean shifts were 0.32 V off, where 0.25 was allowed and predicting no change gives 0.44. That supports a large change's direction, and not its size. The other quantities are unchecked. Measured with Al alone, in other stacks: +40 mV for each 10¹⁴/cm² (Suarez-Segovia et al., IEEE Electron Device Letters), and +0.12 V for 0.56 nm of its oxide (Zheng et al., IEEE Transactions on Electron Devices, 2022).", "limits": "There is no silicon channel, gate metal or fixed charge, and the layer was put at the interface by hand. The potentials have no explicit long-range electrostatics. PET-MAD's energies favour large dipoles more than r²SCAN's do, so it probably exaggerates differences between layers. The slab's free faces can set its gap. The melt's height is fixed by an assumed volume for each oxide, which the added thickness mostly repeats.", "note": "This is one small glass. Its step scatters from glass to glass by 0.6 to 1.2 V, depending on the layer, so only the mean of many is a prediction. A state's shares are as the DFT code divides it among the atoms, and another division would give other shares.", "zero_of_the_shifts": "The blank only adds HfO₂ to HfO₂, which should shift nothing, yet its vacuum step lies 0.26 ± 0.05 V from that of the stack with no layer, for an unknown cause. So the zero of these shifts is unsure by about that much, and those from the blank were mostly more negative than the measured ones.", "threshold_shift_of_all_cells_V": {"mean": 0.017, "standard_error": 0.079, "cells": 126, "mean_from_the_stack_with_no_layer": 0.278}, "r2SCAN": {"vacuum_step_hafnia_less_silica_eV": -2.797, "slab_gap_eV": 2.558, "highest_filled_state_shares": {"O": 0.95, "Si": 0.05, "Hf": 0.0, "Al": 0.0, "Ta": 0.0}, "lowest_empty_state_shares": {"O": 0.34, "Si": 0.01, "Hf": 0.03, "Al": 0.0, "Ta": 0.61}, "threshold_shift_V": 1.521, "largest_force_left_eV_per_angstrom": 0.104, "dopants": {"Al": {"effective_coordination_number": 3.82, "oxygen_bond_angstrom": 1.755, "share_of_its_oxygens_on_Si": 0.5, "share_of_its_oxygens_on_Hf": 0.12}, "Ta": {"effective_coordination_number": 4.57, "oxygen_bond_angstrom": 1.902, "share_of_its_oxygens_on_Si": 0.21, "share_of_its_oxygens_on_Hf": 0.54}}, "Si_O_Si_bridges": 44, "oxygens_on_one_Si": 9, "O_O_bonds": 0}, "structure_from_the_learned_potentials": {"cell_angstrom": [10.5, 10.5, 30.0], "elements": "O O O O O O Si O Si Si Si O O O O O Si Si Si O O O O O O Si Si Si O O O Si O O O O Si O O O O Si O O O O Si Si O O Si Si O O Si O O O O O Si Si Si Si O O O Si O O O Si O O Hf O O Hf Hf Hf O O O Hf O O O O Hf O O O Hf O O Hf O O O O Hf O Hf O O Hf O O O O O O Hf Hf Hf O Hf Hf O O O Hf Hf O Hf O O O Hf O Hf O O O O O O O O Hf Hf O O Hf Al O Al O O O O O Ta O Ta O Ta Ta O Ta O O Ta O O O O O O O", "tags": "01000110010010111010110110011101111010000110111101110000110000011010101022221112112112212212212122211122122221112211111112221112121121212122221111111111111111111111111111", "positions_angstrom": [[2.609, 7.785, 8.528], [7.583, 4.757, 11.214], [5.663, 5.964, 8.745], [4.306, 8.141, 6.58], [8.296, 1.01, 6.416], [6.969, 6.917, 12.61], [8.033, 0.596, 11.491], [8.242, 5.737, 7.74], [5.286, 4.387, 8.679], [0.362, 5.644, 11.522], [10.488, 8.053, 6.694], [6.395, 3.799, 7.669], [5.58, 4.048, 13.057], [2.153, 3.563, 5.96], [5.16, 3.946, 10.264], [1.135, 9.63, 9.853], [6.216, 3.762, 14.533], [8.825, 5.439, 6.254], [1.248, 8.025, 9.424], [3.838, 4.085, 8.017], [4.497, 1.038, 10.316], [5.276, 4.137, 15.774], [0.274, 1.742, 6.25], [9.272, 3.252, 9.836], [2.696, 0.205, 12.093], [6.728, 1.001, 6.747], [0.624, 3.317, 6.494], [2.301, 9.51, 13.108], [7.642, 7.092, 10.013], [9.525, 0.206, 11.012], [6.477, 1.127, 8.374], [5.666, 0.302, 9.506], [1.012, 4.602, 10.382], [6.867, 10.452, 10.583], [7.938, 2.188, 11.788], [6.797, 8.0, 7.764], [0.39, 3.348, 9.599], [1.538, 8.068, 6.176], [9.853, 0.628, 8.444], [2.889, 5.972, 6.504], [6.051, 10.086, 6.323], [2.8, 6.424, 12.899], [0.961, 1.851, 10.015], [4.785, 4.361, 5.6], [3.582, 2.789, 11.995], [1.088, 7.03, 10.65], [4.542, 4.099, 11.785], [0.171, 0.428, 9.832], [9.567, 6.902, 5.956], [9.68, 1.084, 14.46], [3.964, 1.209, 11.844], [7.944, 6.322, 11.381], [9.976, 4.324, 5.924], [4.895, 9.647, 8.644], [7.15, 6.618, 8.557], [6.222, 2.207, 5.763], [7.852, 10.378, 13.048], [3.798, 5.55, 11.952], [7.487, 4.775, 5.491], [0.604, 3.731, 8.048], [3.409, 4.463, 6.483], [5.507, 8.925, 7.326], [6.265, 3.812, 6.049], [8.711, 3.575, 11.334], [2.88, 8.055, 12.671], [0.049, 7.833, 8.346], [9.913, 4.194, 12.187], [2.859, 7.511, 6.944], [1.319, 5.829, 12.829], [9.984, 9.557, 6.345], [8.794, 7.929, 14.47], [9.77, 0.587, 6.837], [8.883, 3.623, 22.495], [1.89, 8.874, 22.502], [7.134, 10.288, 22.981], [3.634, 1.228, 24.509], [9.803, 3.208, 16.302], [2.141, 9.72, 16.464], [1.774, 3.115, 20.392], [5.385, 2.375, 24.083], [8.996, 6.131, 19.897], [3.882, 10.352, 17.399], [3.639, 8.92, 24.46], [7.307, 5.903, 18.863], [8.637, 6.543, 17.256], [1.887, 6.152, 22.693], [7.136, 6.479, 24.505], [1.041, 4.118, 18.737], [7.135, 5.038, 22.979], [1.886, 3.625, 22.498], [5.921, 8.78, 18.197], [5.389, 3.621, 22.496], [3.635, 10.287, 22.984], [8.475, 4.185, 18.471], [8.885, 8.872, 22.499], [10.159, 4.836, 17.394], [0.137, 6.479, 24.507], [5.384, 0.901, 22.695], [7.136, 1.23, 24.505], [0.785, 6.58, 17.972], [8.975, 0.74, 19.924], [3.886, 2.627, 17.788], [8.885, 2.376, 24.08], [3.637, 3.67, 24.454], [6.866, 7.489, 20.163], [1.888, 7.624, 24.085], [1.886, 0.902, 22.694], [0.135, 1.23, 24.507], [3.638, 6.477, 24.505], [3.866, 2.486, 20.447], [7.455, 4.928, 14.654], [5.696, 4.465, 18.706], [0.136, 10.289, 22.983], [3.636, 5.038, 22.979], [1.703, 6.135, 19.805], [7.4, 10.028, 20.853], [5.813, 3.154, 20.356], [10.029, 8.145, 17.4], [7.076, 4.75, 20.834], [10.256, 2.288, 20.408], [1.988, 1.069, 19.535], [5.386, 7.624, 24.081], [1.886, 2.375, 24.083], [0.135, 8.92, 24.458], [5.663, 9.256, 20.195], [3.023, 4.862, 20.659], [7.621, 2.269, 20.366], [8.886, 0.899, 22.692], [1.784, 9.263, 20.199], [5.384, 8.873, 22.496], [8.946, 8.032, 20.598], [5.588, 0.801, 19.429], [5.386, 6.15, 22.69], [3.74, 10.0, 20.698], [7.133, 8.921, 24.455], [0.466, 7.614, 20.573], [7.136, 3.672, 24.457], [2.926, 7.676, 19.76], [0.133, 3.672, 24.454], [0.136, 5.04, 22.98], [8.886, 7.624, 24.084], [8.887, 6.151, 22.693], [8.986, 9.027, 18.895], [9.044, 3.934, 20.395], [6.363, 0.74, 14.02], [3.197, 6.221, 14.484], [4.526, 4.197, 17.326], [6.816, 2.283, 14.629], [9.106, 1.087, 18.001], [1.113, 9.268, 18.241], [2.745, 9.948, 14.589], [1.282, 1.076, 16.562], [9.513, 9.757, 14.087], [9.464, 6.582, 11.779], [7.351, 6.766, 14.422], [5.133, 0.779, 12.855], [2.235, 6.385, 16.087], [9.991, 1.403, 16.369], [3.536, 8.069, 16.482], [3.789, 1.176, 18.909], [9.638, 9.732, 16.036], [6.046, 10.159, 15.375], [5.201, 8.957, 16.528], [0.806, 5.272, 15.769], [3.286, 5.448, 17.348], [6.071, 7.436, 15.585], [10.419, 10.11, 20.881], [0.339, 4.787, 20.975], [0.609, 9.424, 13.225], [1.073, 8.03, 15.896]]}, "structure_after_r2SCAN": {"cell_angstrom": [10.5, 10.5, 30.0], "elements": "O O O O O O Si O Si Si Si O O O O O Si Si Si O O O O O O Si Si Si O O O Si O O O O Si O O O O Si O O O O Si Si O O Si Si O O Si O O O O O Si Si Si Si O O O Si O O O Si O O Hf O O Hf Hf Hf O O O Hf O O O O Hf O O O Hf O O Hf O O O O Hf O Hf O O Hf O O O O O O Hf Hf Hf O Hf Hf O O O Hf Hf O Hf O O O Hf O Hf O O O O O O O O Hf Hf O O Hf Al O Al O O O O O Ta O Ta O Ta Ta O Ta O O Ta O O O O O O O", "tags": "01000110010010111010110110011101111010000110111101110000110000011010101022221112112112212212212122211122122221112211111112221112121121212122221111111111111111111111111111", "positions_angstrom": [[2.609, 7.785, 8.528], [7.669, 4.759, 11.154], [5.663, 5.964, 8.745], [4.306, 8.141, 6.58], [8.296, 1.01, 6.416], [7.089, 6.93, 12.602], [8.09, 0.599, 11.426], [8.242, 5.737, 7.74], [5.286, 4.387, 8.679], [0.447, 5.612, 11.519], [10.488, 8.053, 6.694], [6.395, 3.799, 7.669], [5.732, 4.065, 12.989], [2.153, 3.563, 5.96], [5.257, 3.89, 10.236], [1.164, 9.611, 9.843], [6.446, 3.801, 14.427], [8.825, 5.439, 6.254], [1.252, 8.011, 9.411], [3.838, 4.085, 8.017], [4.612, 1.094, 10.304], [5.557, 4.279, 15.672], [0.274, 1.742, 6.25], [9.352, 3.214, 9.842], [2.828, 0.223, 11.965], [6.728, 1.001, 6.747], [0.624, 3.317, 6.494], [2.497, 9.482, 12.929], [7.692, 7.102, 9.997], [9.604, 0.206, 11.015], [6.477, 1.127, 8.374], [5.71, 0.279, 9.493], [1.093, 4.554, 10.398], [6.938, 10.41, 10.54], [7.97, 2.185, 11.74], [6.797, 8.0, 7.764], [0.464, 3.321, 9.591], [1.538, 8.068, 6.176], [9.853, 0.628, 8.444], [2.889, 5.972, 6.504], [6.051, 10.086, 6.323], [2.952, 6.428, 12.75], [1.041, 1.822, 9.974], [4.785, 4.361, 5.6], [3.688, 2.804, 12.025], [1.1, 7.0, 10.619], [4.662, 4.086, 11.744], [0.223, 0.42, 9.796], [9.567, 6.902, 5.956], [9.93, 1.118, 14.234], [4.091, 1.24, 11.827], [8.021, 6.321, 11.347], [9.976, 4.324, 5.924], [4.895, 9.647, 8.644], [7.15, 6.618, 8.557], [6.222, 2.207, 5.763], [7.963, 10.396, 12.978], [3.925, 5.535, 11.815], [7.487, 4.775, 5.491], [0.604, 3.731, 8.048], [3.409, 4.463, 6.483], [5.507, 8.925, 7.326], [6.265, 3.812, 6.049], [8.778, 3.566, 11.317], [3.034, 8.038, 12.434], [0.049, 7.833, 8.346], [9.975, 4.177, 12.189], [2.859, 7.511, 6.944], [1.465, 5.83, 12.784], [9.984, 9.557, 6.345], [9.098, 7.966, 14.336], [9.77, 0.587, 6.837], [9.472, 3.631, 22.266], [2.479, 8.882, 22.272], [7.722, 10.295, 22.751], [4.222, 1.236, 24.28], [10.173, 3.244, 16.05], [2.553, 9.782, 16.271], [2.313, 3.125, 20.152], [5.974, 2.382, 23.854], [9.547, 6.143, 19.628], [4.306, 10.369, 17.231], [4.228, 8.927, 24.231], [7.787, 5.936, 18.683], [9.031, 6.567, 17.01], [2.475, 6.16, 22.463], [7.725, 6.486, 24.275], [1.421, 4.103, 18.498], [7.724, 5.045, 22.75], [2.475, 3.632, 22.268], [6.355, 8.681, 18.062], [5.977, 3.629, 22.267], [4.224, 10.294, 22.754], [8.909, 4.199, 18.266], [9.474, 8.88, 22.269], [10.57, 4.846, 17.158], [0.726, 6.486, 24.277], [5.973, 0.908, 22.465], [7.724, 1.237, 24.276], [1.174, 6.61, 17.717], [9.521, 0.748, 19.705], [4.307, 2.694, 17.678], [9.473, 2.383, 23.851], [4.226, 3.677, 24.225], [7.444, 7.505, 20.019], [2.476, 7.631, 23.855], [2.475, 0.909, 22.464], [0.724, 1.237, 24.278], [4.226, 6.484, 24.276], [4.438, 2.464, 20.29], [7.762, 4.874, 14.479], [6.153, 4.523, 18.553], [0.724, 10.296, 22.754], [4.225, 5.045, 22.749], [2.25, 6.134, 19.462], [7.969, 10.055, 20.65], [6.374, 3.161, 20.144], [10.417, 8.19, 17.138], [7.645, 4.763, 20.621], [10.81, 2.288, 20.191], [2.527, 1.052, 19.35], [5.975, 7.632, 23.851], [2.474, 2.382, 23.853], [0.724, 8.928, 24.229], [6.232, 9.273, 20.007], [3.54, 4.843, 20.327], [8.178, 2.282, 20.164], [9.474, 0.906, 22.463], [2.323, 9.257, 19.94], [5.973, 8.88, 22.266], [9.534, 8.033, 20.378], [6.147, 0.788, 19.188], [5.975, 6.157, 22.461], [4.304, 10.0, 20.483], [7.722, 8.928, 24.226], [1.039, 7.602, 20.328], [7.724, 3.679, 24.227], [3.453, 7.69, 19.456], [0.721, 3.679, 24.224], [0.724, 5.047, 22.75], [9.475, 7.632, 23.854], [9.475, 6.159, 22.463], [9.474, 9.049, 18.69], [9.616, 3.951, 20.144], [6.545, 0.766, 13.94], [3.492, 6.296, 14.304], [4.889, 4.301, 17.252], [6.981, 2.302, 14.578], [9.569, 1.126, 17.792], [1.544, 9.283, 18.017], [3.056, 9.88, 14.381], [1.66, 1.112, 16.286], [9.726, 9.79, 13.871], [9.534, 6.545, 11.803], [7.701, 6.728, 14.338], [5.25, 0.8, 12.845], [2.601, 6.438, 15.943], [10.371, 1.44, 16.109], [3.909, 8.092, 16.332], [4.329, 1.185, 18.738], [9.986, 9.78, 15.818], [6.382, 10.138, 15.277], [5.594, 8.907, 16.41], [1.258, 5.247, 15.564], [3.615, 5.532, 17.319], [6.42, 7.37, 15.505], [10.968, 10.092, 20.654], [0.912, 4.809, 20.751], [0.826, 9.404, 13.062], [1.466, 8.066, 15.692]]}, "run_times": ["melt and quench of 2 cells with the learned potential PET-MAD, 64 runs (170 atoms): 2,696 to 5,265 s each on 4 vCPUs (AMD EPYC, Intel Xeon).", "r²SCAN relaxation, 128 runs (170 atoms): 122 to 1,030 s each on 16 vCPUs (AMD EPYC, Intel Xeon).", "HSE06 single point, 4 runs (170 atoms): 577 to 1,175 s each on 16 vCPUs (Intel Xeon)."]}